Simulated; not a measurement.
{"formula": "KLiY2O4", "space_group": "Cmcm", "property": "band gap", "method": {"name": "HSE06, without phonons or spin–orbit coupling, but for the values that name the coupling", "program": "dft", "known_error": "In our tests on crystals other than halides to which it gave 4 to 6 eV, HSE06 missed 14 measured band gaps by 0.4 eV on average, nearly always too narrow, and 28 edges of absorption by as much, either way."}, "notes": ["HSE06's band edges were sought on its k-mesh, at points where the ground state's bands lie at or near their edges, and where its own levels pointed to a narrower gap. So a place that symmetry doesn't fix is usually taken from those bands, and is only rough.", "Coordinates of k are in the reciprocal axes of the conventional cell."], "values": {"band_gap_eV": 5.18, "gap_type": "indirect", "valence_top_at": "near k = (0, 1, 0.33)", "conduction_bottom_at": "zone-boundary point k = (0, 1, 0)", "least_direct_gap_eV": 5.23, "least_direct_gap_at": "near k = (0, 1, 0.17)", "band_gap_with_spin_orbit_eV": 5.18}, "structure": {"cell": {"a": 3.431, "b": 11.446, "c": 11.528}, "sites": [["K", "4c", 0, 0.0995, 0.25], ["Li", "4c", 0, 0.8203, 0.25], ["Y", "8f", 0, 0.3661, 0.0591], ["O", "4a", 0, 0, 0], ["O", "4c", 0, 0.4054, 0.25], ["O", "8f", 0, 0.2529, 0.6024]], "relaxed_in": "r²SCAN", "starting_structure": "a calculated one from the Alexandria database"}, "ground_state": {"method": "r²SCAN", "program": "dft", "energy_above_hull_meV_per_atom": 3, "band_gap_eV": 4.16, "magnetic_order": "none"}, "notes_on_the_results": {"notes": ["At their nearest, the two edges' k-points lie 0.18 Å⁻¹ apart.", "Spin–orbit coupling doesn't change the gap in r²SCAN on this structure, and so is taken not to change HSE06's."]}, "run_times": {"this_property": ["HSE06 single point with band energies (16 atoms, 24 k-points, bands at 5 k-points): 15 s on 16 vCPUs (Intel Xeon).", "r²SCAN+SOC single point with band energies (16 atoms, 48 k-points, with a search for the band edges over many further k-points): 18 s on 16 vCPUs (Intel Xeon).", "Together these used 8.8 vCPU-minutes.", "Of these, the runs added for a study of the band edges with spin–orbit coupling (methods run: r²SCAN+SOC) used 4.8 vCPU-minutes.", "A calculation may also rest on runs that weren't added for it."]}}